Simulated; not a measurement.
{"formula": "MgCrSi2O6", "space_group": "C2/c", "property": "magnetic ground state among collinear orders", "method": {"name": "r²SCAN+U (U = 1 eV on Cr)", "program": "dft", "known_error": "On oxides and halides with a U in our tests, it told rightly whether a magnet has a net moment or is an antiferromagnet in 158 of 184, missed measured ordered moments by 0.3 μB on average, and gave an order to 10 of 11 that really have none. Its competing phases and elements may have used any of our builds. Put on one zero, their energies agreed within 0.13 meV per atom in nine of ten, but about one magnetic run in fifty ended in another state."}, "notes": ["The moments are spins alone, and a site's is that within a sphere whose radius is about 0.4 of its atom's shortest bond.", "In our tests on oxides, the gap in r²SCAN with a U missed measured ones by 0.5 eV on average, and was about as often too wide as too narrow."], "caution": "Some of these results are doubtful; see the notes after them.", "structure": {"cell": {"a": 9.527, "b": 9.254, "c": 4.958, "beta": 103.1}, "sites": [["Mg", "4e", 0, 0.2727, 0.25], ["Cr", "4e", 0, 0.9035, 0.25], ["Si", "8f", 0.202, 0.4108, 0.7881], ["O", "8f", 0.1189, 0.2767, 0.6289], ["O", "8f", 0.123, 0.1023, 0.1402], ["O", "8f", 0.1536, 0.4441, 1.0856]], "relaxed_in": "r²SCAN+U (U = 1 eV on Cr)", "starting_structure": "a calculated one from the Materials Project"}, "values": {"magnetic_order": "antiferromagnetic", "kind_of_order_is_decided_in_this_method": true, "net_moment_μB_per_formula_unit": 0.0, "site_moments_μB": {"Cr": [3.13, -3.13]}, "list_of_orders": [{"order": "the ground state's order (spins opposed in all of the Cr–Cr pairs at 3.06 Å and none at 5.62 Å)", "energy_meV_per_magnetic_atom": -42}, {"order": "spins opposed in all of the Cr–Cr pairs at 3.06 Å and half at 5.62 Å", "energy_meV_per_magnetic_atom": -42}, {"order": "spins opposed in all of the Cr–Cr pairs at 3.06 Å and all at 5.62 Å", "energy_meV_per_magnetic_atom": -41}, {"order": "spins opposed in half of the Cr–Cr pairs at 3.06 Å and none at 5.62 Å", "energy_meV_per_magnetic_atom": -22}, {"order": "parallel spins", "energy_meV_per_magnetic_atom": 0}]}, "ground_state": {"method": "r²SCAN+U", "program": "dft", "energy_above_hull_meV_per_atom": 80}, "notes_on_the_results": {"notes": ["By their coarse meshes of k-points, the list's energies can be several meV off.", "The crystal's relaxation moved far from the starting structure.", "Another structure of this formula, one from the Materials Project in space group Pbca, lies 42 meV per atom below the crystal.", "The lowest calculated mixture of competing phases rests on the fitted energy of Cr, with which that metal's compounds are usually off by 0.1 eV for each of its atoms, and seldom by over 0.3. Alloys and other metal-rich compounds of Cr are left out in r²SCAN+U, and one of them might lower the mixture.", "Spins are opposed in all of the Cr–Cr pairs at 3.06 Å. The spins form alternating (1 0 −1) layers, 2.4 Å apart.", "This is the lowest state found from 22 collinear starts. The list's distances and energies, per Cr, are from rougher runs with fewer k-points, on one structure close to the final one. With the two compared states relaxed and with the full k-points, this state lies 37 meV per Cr below parallel spins. The list leaves out further states, from +0.2 up.", "The electrons with a U may settle in several states, and this is the lowest that a search found in this cell."]}}